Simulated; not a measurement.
{"formula": "Mg2RhZn6", "space_group": "P-3m1", "property": "Bader charges", "method": {"name": "r²SCAN, with Bader's analysis of the density", "program": "our DFT code", "known_error": "In our tests on over 100 crystals, our DFT code's and VASP's mean charges of an element differed by 0.01 e in the median, and by about 0.3 e at most, in perchlorates, where our DFT code's match a calculation with all the electrons."}, "notes": ["A Bader charge is not an oxidation state: in a salt it's usually smaller, and in an alloy it also counts how the atoms share the space.", "Our own script averages the atoms' charges, and gives any maximum of the density on a bond between two like atoms of a non-metal or metalloid to those atoms.", "Electrons between the atoms, as in an electride, count as an atom's unless the density has a maximum there."], "values": {"mean_charges_e": {"Mg": 1.58, "Rh": -1.78, "Zn": -0.23}, "mean_basin_volumes_Å3": {"Mg": 6.5, "Rh": 26.8, "Zn": 17.3}}, "structure": {"cell": {"a": 5.108, "c": 6.363}, "sites": [["Mg", "2d", "1/3", "2/3", 0.0771], ["Rh", "1a", 0, 0, 0], ["Zn", "6i", 0.1696, 0.8304, 0.6733]], "relaxed_in": "r²SCAN", "starting_structure": "a calculated one from the Alexandria database"}, "ground_state": {"method": "r²SCAN", "program": "our DFT code", "energy_above_hull_meV_per_atom": 92, "magnetic_order": "none"}, "run_times": {"this_property": ["Our DFT code, r²SCAN single point with Bader charges (9 atoms, 800 k-points): 19 s on 4 vCPUs (AMD EPYC)."]}}